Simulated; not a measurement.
{"formula": "BaAg4Au8", "space_group": "I4/mmm", "property": "relaxed structure and formation energy", "method": {"name": "r²SCAN", "program": "our DFT code", "known_error": "On alloys and other crystals with few anions or none in our tests, it missed measured formation enthalpies by 0.05 eV per atom and volumes by 1.5% on average. Its competing phases and elements may have used any of our builds. Put on one zero, their energies agreed within 0.13 meV per atom in nine of ten, but about one magnetic run in fifty ended in another state."}, "notes": ["A learned potential took the relaxation's first steps, and DFT finished it. No distortion of lower symmetry was looked for, except any that an order of spins or orbitals brings, so the crystal may be unstable against one.", "The values with spin–orbit coupling rest on a further run, with no atom moved. All the others leave it out. In our tests on six compounds, our DFT code and VASP differed by 0.01 eV per atom on average in the coupling's effect on the formation energy.", "The hull is built from a list of measured and predicted phases of these elements, in the same method. Most of those were relaxed by a learned potential and then loosely by DFT, which in a few left the potential's cell as it was.", "In our tests the cohesive energies of 22 transition metals missed by 0.4 eV per atom on average, and a compound carries its elements' errors in proportion.", "The states at the Fermi level are averaged over about 0.1 eV.", "A label such as Au1 counts that element's sites, in the structure's order.", "The formation energy is relative to bcc Ba, fcc Ag and fcc Au.", "Our list of phases has no other structure of this formula, so none was compared."], "values": {"formation_energy_eV_per_atom": -0.205, "energy_above_hull_meV_per_atom": 58, "cohesive_energy_eV_per_atom": 3.35, "band_gap_eV": 0.0, "states_at_fermi_level_per_eV_per_atom": 0.2, "unenhanced_sommerfeld_coefficient_mJ_per_K2_per_mol_of_atoms": 0.47, "density_g_per_cm3": 13.92, "volume_Å3_per_atom": 19.67, "magnetic_order": "none", "formation_energy_with_spin_orbit_eV_per_atom": -0.192, "band_gap_with_spin_orbit_eV": 0.0, "states_at_fermi_level_with_spin_orbit_per_eV_per_atom": 0.21, "dimensions_of_bonding": 3, "is_polar": false, "nearest_neighbours_Å": {"Ag–Au": 2.78, "Au–Au": 2.83, "Ba–Au": 3.33}, "neighbours": {"Ba": "12 Au (4 at 3.33 and 8 at 3.53 Å) and 8 Ag at 3.64 Å", "Ag": "8 Au (4 at 2.78 and 4 at 2.93 Å), 2 Ag at 2.84 Å and 2 Ba at 3.64 Å [icosahedron]", "Au1": "9 Au (5 at 2.83 to 3.09 and 4 at 3.47 Å), 4 Ag at 2.93 Å and 1 Ba at 3.33 Å", "Au2": "4 Ag at 2.78 Å, 6 Au (2 at 2.98, 2 at 2.99 and 2 at 3.09 Å) and 2 Ba at 3.53 Å [distorted icosahedron]"}, "lowest_mixture_of_other_formulas": [{"formula": "Ag4Au3", "space_group": "Immm", "share_of_atoms": 0.538, "formation_energy_eV_per_atom": -0.074, "structure_is_from": "Alexandria"}, {"formula": "BaAu5", "space_group": "P6/mmm", "share_of_atoms": 0.462, "formation_energy_eV_per_atom": -0.486, "structure_is_from": "the Materials Project"}], "energy_above_that_mixture_meV_per_atom": 58}, "structure": {"cell": {"a": 9.494, "c": 5.674}, "sites": [["Ba", "2a", 0, 0, 0], ["Ag", "8f", 0.25, 0.25, 0.25], ["Au", "8i", 0.3508, 0, 0], ["Au", "8j", 0.2779, 0.5, 0]], "relaxed_in": "r²SCAN", "before_relaxation": {"source": "a calculated one from the Alexandria database", "space_group": "I4/mmm", "cell": {"a": 9.613, "c": 5.708}, "sites": [["Ba", "2a", 0, 0, 0], ["Ag", "8f", 0.25, 0.25, 0.25], ["Au", "8i", 0.3517, 0, 0], ["Au", "8j", 0.2778, 0.5, 0]]}}, "notes_on_the_results": {"notes": ["No lower state came from starting with parallel spins."]}, "run_times": {"relaxation_and_ground_state": ["The learned potential PET-MAD, first guess at the structure, which DFT may not use (13 atoms): 9 s on 4 vCPUs (Intel Xeon).", "Our DFT code, r²SCAN single point, 5 runs (13 atoms): from 19 s (160 k-points, light settings) to 51 s (360 k-points) on 4 vCPUs (Intel Xeon), summing to 2.8 min.", "Our DFT code, r²SCAN relaxation (13 atoms, 160 k-points, 6 steps): 12 s on 16 vCPUs (Intel Xeon).", "Our DFT code, r²SCAN single point with band energies (13 atoms, 180 k-points, bands at 94 k-points): 16 s on 16 vCPUs (Intel Xeon).", "Our DFT code, r²SCAN single point with density of states (13 atoms, 81 k-points, 648-point k-mesh for the density of states): 20 s on 16 vCPUs (Intel Xeon).", "Our DFT code, r²SCAN+SOC single point with density of states (13 atoms, 81 k-points, 648-point k-mesh for the density of states): 39 s on 16 vCPUs (Intel Xeon).", "Together these used 35 vCPU-minutes."]}}